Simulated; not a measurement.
{"formula": "Na2CaPbBr6", "space_group": "R3", "property": "relaxed structure and formation energy", "method": {"name": "r²SCAN+rVV10", "program": "dft"}, "notes": ["A learned potential took the relaxation's first steps, and DFT finished it. No distortion of lower symmetry was looked for, except any that an order of spins or orbitals brings, so the crystal may be unstable against one.", "The values with spin–orbit coupling rest on a further run, with no atom moved. All the others leave it out. In our tests on four compounds of Pb, formation energies lay 0.12 eV per atom below measured enthalpies on average without the coupling, and 0.03 below with it.", "The hull is built from a list of measured and predicted phases of these elements, in the same method. Most of those were relaxed by a learned potential and then loosely by DFT, which in a few left the potential's cell as it was.", "Without spin–orbit coupling, which lowers free atoms of Tl, Pb, Bi and Po, the cohesive energy is too high.", "A label such as Na1 counts that element's sites, in the structure's order.", "The formation energy is relative to bcc Na, fcc Ca, fcc Pb and solid Br₂.", "Our list of phases has no other structure of this formula, so none was compared.", "Without spin–orbit coupling, the gap in r²SCAN+rVV10 of a halide of Tl or Pb is typically about 10% too narrow.", "With spin–orbit coupling a gap in r²SCAN+rVV10 is usually too narrow, so it needn't be nearer the real one than the gap without."], "structure": {"cell": {"a": 7.377, "c": 19.993}, "sites": [["Na", "3a", 0, 0, 0], ["Na", "3a", 0, 0, 0.496], ["Ca", "3a", 0, 0, 0.691], ["Pb", "3a", 0, 0, 0.1941], ["Br", "9b", 0.0136, 0.7048, 0.5966], ["Br", "9b", 0.0201, 0.3498, 0.7611]], "relaxed_in": "r²SCAN+rVV10", "before_relaxation": {"source": "a calculated one from the Alexandria database", "space_group": "R3", "cell": {"a": 7.536, "c": 20.34}, "sites": [["Na", "3a", 0, 0, 0], ["Na", "3a", 0, 0, 0.4967], ["Ca", "3a", 0, 0, 0.6934], ["Pb", "3a", 0, 0, 0.1959], ["Br", "9b", 0.005, 0.7032, 0.5997], ["Br", "9b", 0.026, 0.3493, 0.7637]]}}, "values": {"formation_energy_eV_per_atom": -1.703, "energy_above_hull_meV_per_atom": 23, "cohesive_energy_eV_per_atom": 3.35, "band_gap_eV": 4.29, "gap_is_direct": false, "least_direct_gap_eV": 4.35, "density_g_per_cm3": 4.08, "volume_Å3_per_atom": 31.41, "magnetic_order": "none", "formation_energy_with_spin_orbit_eV_per_atom": -1.671, "band_gap_with_spin_orbit_eV": 3.47, "least_direct_gap_with_spin_orbit_eV": 3.51, "dimensions_of_bonding": 3, "is_polar": true, "nearest_neighbours_Å": {"Ca–Br": 2.87, "Na–Br": 2.88, "Pb–Br": 2.99}, "neighbours": {"Na1": "6 Br (3 at 2.88 and 3 at 2.99 Å) [NaBr₆ octahedron, angles 84 to 98°]", "Na2": "6 Br (3 at 2.89 and 3 at 3.00 Å) [NaBr₆ octahedron, angles 80 to 100°]", "Ca": "6 Br (3 at 2.87 and 3 at 2.92 Å) [CaBr₆ octahedron, angles 83 to 98°]", "Pb": "6 Br (3 at 2.99 and 3 at 3.06 Å) [PbBr₆ octahedron, angles 82 to 100°]", "Br1": "2 Na at 2.88 and 3.00 Å, 1 Ca at 2.92 Å and 1 Pb at 2.99 Å", "Br2": "1 Ca at 2.87 Å, 2 Na at 2.89 and 2.99 Å and 1 Pb at 3.06 Å"}, "shortest_distances_of_other_pairs_Å": {"Na–Pb": 3.88, "Na–Ca": 3.9}, "lowest_mixture_of_other_formulas": [{"formula": "NaBr", "space_group": "Fm-3m", "share_of_atoms": 0.4, "formation_energy_eV_per_atom": -1.8, "structure_is_from": "the Materials Project"}, {"formula": "PbBr2", "space_group": "Pnma", "share_of_atoms": 0.3, "formation_energy_eV_per_atom": -1.055, "structure_is_from": "the Materials Project"}, {"formula": "CaBr2", "space_group": "R-3m", "share_of_atoms": 0.3, "formation_energy_eV_per_atom": -2.298, "structure_is_from": "Alexandria"}], "energy_above_that_mixture_meV_per_atom": 23}, "notes_on_the_results": {"notes": ["Through its 6 Br, Na1 shares a face with 1 Pb, edges with 3 Ca, and corners with 6 Na (Na–Br–Na 131 to 136°) and 3 Pb. Through its 6 Br, Na2 shares a face with 1 Ca, edges with 3 Pb, and corners with 6 Na (Na–Br–Na 131 to 136°) and 3 Ca. Through its 6 Br, Ca shares a face with 1 Na, edges with 3 Na, and corners with 3 Na and 6 Pb. Through its 6 Br, Pb shares a face with 1 Na, edges with 3 Na, and corners with 3 Na and 6 Ca.", "The CaBr₂ in the mixture lies 7 meV per atom below a measured form, which is in space group Pnnm (COD 4031227).", "No moments survive from a start with parallel spins.", "The band gap is indirect, from a point near k = (0.26, −0.08, 0.12) to the zone-boundary point k = (0, 0, 1.5). The least direct gap lies at the zone-boundary point k = (0, 0, 1.5). Here k is in the reciprocal axes of the conventional cell."], "on_the_method": {"known_error": "On compounds with a large volume per atom in our tests, it missed measured formation enthalpies by 0.06 eV per atom and volumes by 1.7% on average. Its competing phases and elements may have used any of our builds. Put on one zero, their energies agreed within 0.13 meV per atom in nine of ten, but about one magnetic run in fifty ended in another state."}}, "run_times": {"relaxation_and_ground_state": ["The learned potential PET-MAD, first guess at the structure, which DFT may not use (10 atoms): 8 s on 4 vCPUs (AMD EPYC).", "r²SCAN+rVV10 single point, 3 runs (10 atoms): from 7 s (25 k-points) to 21 s (5×5×5 k-mesh) on 4 vCPUs (Intel Xeon), summing to 37 s.", "r²SCAN+rVV10 relaxation (10 atoms, 3×3×3 k-mesh, 5 steps): 14 s on 4 vCPUs (Intel Xeon).", "r²SCAN+rVV10 single point with band energies, 3 runs (10 atoms, 3×3×3 k-mesh): from 13 s (bands at 15 k-points) to 22 s (bands at 34 k-points) on 4 vCPUs (Intel Xeon), summing to 55 s.", "r²SCAN+rVV10+SOC single point with band energies, 2 runs (10 atoms, 25 k-points): 5 s (bands at 10 k-points) and 7 s (with a search for the band edges over many further k-points) on 16 vCPUs (AMD EPYC).", "Together these used 11 vCPU-minutes."]}}